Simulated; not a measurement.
{"formula": "Mg2SiO4", "space_group": "Pnma", "property": "relaxed structure and ground state", "method": {"name": "PBE+D3", "program": "dft", "in_general": "The crystal is relaxed with density functional theory in a plane-wave PAW code, using PBE+D3, with spin. That is PBE, a GGA functional, with the D3(BJ) correction for dispersion forces. DFT starts from a learned potential's guess (PET-MAD or PET-OMat) where that lies near the starting structure, and from the starting structure too where the guess goes far. A few collinear magnetic orders are tried wherever a moment survives, and the relaxation keeps the starting symmetry unless such an order lowers it. All this is at 0 K, for perfectly ordered crystals, without zero-point energy, spin–orbit coupling or a Hubbard U."}, "structure": {"cell": {"a": 10.198, "b": 5.988, "c": 4.769}, "sites": [["Mg", "4a", 0, 0, 0], ["Mg", "4c", 0.2231, 0.25, 0.4908], ["Si", "4c", 0.406, 0.25, 0.9259], ["O", "4c", 0.0542, 0.25, 0.7226], ["O", "4c", 0.4082, 0.25, 0.2668], ["O", "8d", 0.1636, 0.5318, 0.2756]], "relaxed_in": "PBE+D3", "starting_structure": "a measured one from the Crystallography Open Database", "before_relaxation": {"space_group": "Pnma", "cell": {"a": 10.201, "b": 5.983, "c": 4.755}, "sites": [["Mg", "4a", 0, 0, 0], ["Mg", "4c", 0.2227, 0.25, 0.4915], ["Si", "4c", 0.406, 0.25, 0.9264], ["O", "4c", 0.0531, 0.25, 0.7211], ["O", "4c", 0.4084, 0.25, 0.2653], ["O", "8d", 0.1627, 0.5332, 0.2778]]}}, "values": {"volume_Å3_per_atom": 10.4, "density_g_per_cm3": 3.21, "formation_energy_eV_per_atom": -2.895, "band_gap_eV": 4.84, "least_direct_gap_eV": 4.84, "magnetic_order": "none"}, "measured": ["Measured at an unlisted temperature: a = 10.201 Å, b = 5.983 Å and c = 4.755 Å (Yamazaki and Toraya, Journal of Applied Crystallography, 1999; COD 9014297). The relaxed volume is 0.3% larger. In the measured cell, the relaxed fractional coordinates put every atom within 0.02 Å of its measured place."], "notes_on_the_results": {"notes": ["Relaxed Mg₂SiO₄: space group Pnma, 28 atoms in the primitive cell, 10.40 Å³ per atom, 3.21 g/cm³", "Neighbours: Mg1 has 6 O (2 at 2.07, 2 at 2.09 and 2 at 2.13 Å) [MgO₆ octahedron, angles 76 to 104°]. Mg2 has 6 O at 2.05 to 2.21 Å [MgO₆ octahedron, angles 72 to 110°]. Si has 4 O (1 at 1.63, 2 at 1.65 and 1 at 1.67 Å) [SiO₄ tetrahedron, angles 102 to 116°]. O1 has 1 Si at 1.67 Å and 3 Mg (1 at 2.05 and 2 at 2.07 Å). O2 has 1 Si at 1.63 Å and 3 Mg (2 at 2.09 and 1 at 2.17 Å). O3 has 1 Si at 1.65 Å and 3 Mg (1 at 2.07, 1 at 2.13 and 1 at 2.21 Å). The shortest Mg–Si distance is 2.70 Å, Mg–Mg 2.99 Å and Si–Si 3.62 Å.", "Formation energy: −2.895 eV per atom, from hcp Mg (space group P6_3/mmc), Si (space group Fd-3m) and O₂ molecules.", "Magnetism: no moments survive from a start with parallel spins.", "Band gap (PBE+D3): 4.84 eV, direct, at Γ."]}, "run_times": {"this_calculation": ["PBE+D3 single point, 2 runs (28 atoms): 19 s (140 k-points) and 25 s (36 k-points, spin-polarised) on 4 vCPUs (Intel Xeon).", "PBE+D3 relaxation (28 atoms, 36 k-points, 6 steps): 55 s on 4 vCPUs (Intel Xeon).", "PBE+D3 single point with band energies (28 atoms, 36 k-points, bands at 72 k-points): 8 s on 16 vCPUs (AMD EPYC).", "PBE+D3 single point with band energies (28 atoms, 36 k-points, bands at 4 k-points): 9 s on 4 vCPUs (Intel Xeon).", "s-dftd3, D3 dispersion energies at several volumes (28 atoms): 1 s on 4 vCPUs (AMD EPYC).", "Together these used 9.4 vCPU-minutes."]}}